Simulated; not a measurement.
{"formula": "Sc2SeS", "space_group": "R3m", "property": "relaxed structure and formation energy", "method": {"name": "r²SCAN", "program": "dft", "known_error": "On compounds other than oxides and halides in our tests, it missed measured formation enthalpies by 0.06 eV per atom and volumes by 1.6% on average. Its competing phases and elements may have used any of our builds. Put on one zero, their energies agreed within 0.13 meV per atom in nine of ten, but about one magnetic run in fifty ended in another state."}, "notes": ["A learned potential took the relaxation's first steps, and DFT finished it. No distortion of lower symmetry was looked for, except any that an order of spins or orbitals brings, so the crystal may be unstable against one.", "The hull is built from a list of measured and predicted phases of these elements, in the same method. Most of those were relaxed by a learned potential and then loosely by DFT, which in a few left the potential's cell as it was.", "In our tests the cohesive energies of 22 transition metals missed by 0.4 eV per atom on average, and a compound carries its elements' errors in proportion.", "The states at the Fermi level are averaged over about 0.1 eV.", "A label such as Sc1 counts that element's sites, in the structure's order.", "The formation energy is relative to hcp Sc (ferromagnetic in r²SCAN, unlike the real metal; the moments lower that metal by about 40 meV per Sc atom), trigonal Se and orthorhombic S₈."], "caution": "Some of these results are doubtful; see the notes after them.", "values": {"formation_energy_eV_per_atom": -1.978, "energy_above_hull_meV_per_atom": 39, "cohesive_energy_eV_per_atom": 5.36, "band_gap_eV": 0.0, "states_at_fermi_level_per_eV_per_atom": 0.14, "unenhanced_sommerfeld_coefficient_mJ_per_K2_per_mol_of_atoms": 0.32, "density_g_per_cm3": 4.39, "volume_Å3_per_atom": 19.01, "magnetic_order": "none", "dimensions_of_bonding": 3, "is_polar": true, "nearest_neighbours_Å": {"Sc–S": 2.54, "Sc–Se": 2.76}, "neighbours": {"Sc1": "3 S at 2.54 Å, 3 Se at 2.76 Å and 10 Sc (3 at 3.57, 1 at 3.59 and 6 at 3.69 Å) [ScS₃Se₃ octahedron, angles 84 to 93°]", "Sc2": "3 S at 2.59 Å, 3 Se at 2.81 Å and 10 Sc (3 at 3.57, 1 at 3.59 and 6 at 3.69 Å) [ScS₃Se₃ trigonal prism]", "Se": "6 Sc (3 at 2.76 and 3 at 2.81 Å)", "S": "6 Sc (3 at 2.54 and 3 at 2.59 Å)"}, "lowest_mixture_of_other_formulas": [{"formula": "Sc4SeS3", "space_group": "P6_3/mmc", "share_of_atoms": 0.667, "formation_energy_eV_per_atom": -2.059, "structure_is_by_analogy": true}, {"formula": "ScSe", "space_group": "P6_3/mmc", "share_of_atoms": 0.333, "formation_energy_eV_per_atom": -1.836, "structure_is_by_analogy": true}], "energy_above_that_mixture_meV_per_atom": 6}, "structure": {"cell": {"a": 3.685, "c": 19.399}, "sites": [["Sc", "3a", 0, 0, 0], ["Sc", "3a", 0, 0, 0.1853], ["Se", "3a", 0, 0, 0.4241], ["S", "3a", 0, 0, 0.5951]], "relaxed_in": "r²SCAN", "before_relaxation": {"source": "a calculated one from the Alexandria database", "space_group": "R3m", "cell": {"a": 3.689, "c": 19.468}, "sites": [["Sc", "3a", 0, 0, 0], ["Sc", "3a", 0, 0, 0.1854], ["Se", "3a", 0, 0, 0.4245], ["S", "3a", 0, 0, 0.5947]]}}, "notes_on_the_results": {"notes": ["Through its 3 Se and 3 S, each Sc shares a face with 1 Sc, edges with 9 Sc, and corners with 9 Sc (Sc–S/Se–Sc 135 to 178°).", "The crystal lies 39 meV per atom above another structure of this formula, one built by analogy with a form of Sc₂CSe, in space group P6_3/mmc. That structure has a formation energy of −2.017 eV per atom and 18.9 Å³ per atom, and is listed with 8 atoms in its primitive cell. On its own mesh of k-points, that structure's gap is zero in r²SCAN.", "The ScSe in the mixture lies 33 meV per atom below a measured form, which is in space group Fm-3m (COD 1537916).", "The relaxed crystal is itself among the listed phases, one from Alexandria.", "No lower state came from starting with parallel spins.", "It has no gap, as the valence and conduction bands overlap, by at least 0.23 eV."]}, "run_times": {"relaxation_and_ground_state": ["The learned potential PET-MAD, first guess at the structure, which DFT may not use (4 atoms): 11 s on 4 vCPUs (Intel Xeon).", "r²SCAN single point, 4 runs (4 atoms): from 4 s (500 k-points, light settings) to 7 s (500 k-points, spin-polarised, light settings) on 4 vCPUs (AMD EPYC), summing to 22 s.", "r²SCAN relaxation (4 atoms, 500 k-points, 6 steps): 12 s on 4 vCPUs (AMD EPYC).", "r²SCAN relaxation (4 atoms, 2,916 k-points, 4 steps): 9 s on 16 vCPUs (AMD EPYC).", "r²SCAN single point with band energies, 3 runs (4 atoms, 578 k-points): from 5 s (bands at 21 k-points) to 11 s (bands at 300 k-points) on 4 vCPUs (AMD EPYC), summing to 22 s.", "r²SCAN single point with band energies (4 atoms, 578 k-points, bands at 1,032 k-points): 11 s on 16 vCPUs (AMD EPYC).", "Together these used 9.8 vCPU-minutes."]}}